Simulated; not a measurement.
{"formula": "Rb3TaTe2Se2", "space_group": "Fmm2", "property": "electric field gradients and quadrupole couplings", "method": {"name": "r²SCAN+rVV10", "program": "dft", "known_error": "In our tests on 74 crystals, 83 quadrupole couplings of various elements lay typically 10% from the measured ones, and within 25% four times in five, though small ones can be far off."}, "notes": ["The gradients are for atoms at rest. Vzz is the tensor's principal value of largest size. A coupling is the size of eQVzz/h, for the isotope's tabulated quadrupole moment Q (Stone, IAEA, INDC(NDS)-0833, 2021). A site's number counts its element's sites in the structure's order.", "Spin–orbit coupling is left out, which can move the gradients at and beside Ta and Te. In our tests it moved some heavy elements' by next to nothing, and Bi's in Bi₂Se₃ by over half.", "The remaining notes are on the crystal's structure and ground state.", "The gap in r²SCAN+rVV10 is typically 20 to 30% too narrow, by our tests."], "caution": "Some of these results are doubtful; see the notes after them.", "structure": {"cell": {"a": 11.045, "b": 12.858, "c": 8.756}, "sites": [["Rb", "4a", 0, 0, 0], ["Rb", "8b", 0.25, 0.25, 0.0943], ["Ta", "4a", 0, 0, 0.5138], ["Te", "8c", 0, 0.1716, 0.3465], ["Se", "8d", 0.1745, 0, 0.6727]], "relaxed_in": "r²SCAN+rVV10", "starting_structure": "a calculated one from the Open Quantum Materials Database"}, "values": {"sites": {"Rb1": {"Vzz_1e21_V_per_m2": -4.92, "asymmetry": 0.61, "Vzz_axis": "along c", "isotope": "87Rb", "quadrupole_coupling_size_MHz": 15.9, "highest_NQR_line_MHz": 8.43}, "Rb2": {"Vzz_1e21_V_per_m2": -4.19, "asymmetry": 0.17, "Vzz_axis": "at 29° to its shortest bond (to Se)", "isotope": "87Rb", "quadrupole_coupling_size_MHz": 13.5, "highest_NQR_line_MHz": 6.8}, "Ta": {"Vzz_1e21_V_per_m2": -4.0, "asymmetry": 0.28, "isotope": "181Ta", "quadrupole_coupling_size_MHz": 307, "highest_NQR_line_MHz": 65.2}, "Te": {"Vzz_1e21_V_per_m2": -7.64, "asymmetry": 0.89}, "Se": {"Vzz_1e21_V_per_m2": -2.48, "asymmetry": 0.64}}}, "ground_state": {"method": "r²SCAN+rVV10", "program": "dft", "energy_above_hull_meV_per_atom": 29, "magnetic_order": "none"}, "notes_on_the_results": {"notes": ["Where the asymmetry is near 1, Vzz's sign and axis say little."]}, "run_times": {"this_property": ["r²SCAN+rVV10 single point with electric field gradients (8 atoms, 147 k-points): 37 s on 4 vCPUs (Intel Xeon)."]}}